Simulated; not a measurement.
{"formula": "BaCaRhGa", "space_group": "R3m", "property": "Bader charges", "method": {"name": "r²SCAN+rVV10, with Bader's analysis of the density", "program": "our DFT code", "known_error": "In our tests on over 100 crystals, our DFT code's and VASP's mean charges of an element differed by 0.01 e in the median, and by about 0.3 e at most, in perchlorates, where our DFT code's match a calculation with all the electrons."}, "notes": ["A Bader charge is not an oxidation state: in a salt it's usually smaller, and in an alloy it also counts how the atoms share the space.", "Our own script averages the atoms' charges, and gives any maximum of the density on a bond between two like atoms of a non-metal or metalloid to those atoms.", "Electrons between the atoms, as in an electride, count as an atom's unless the density has a maximum there."], "values": {"mean_charges_e": {"Ba": 0.91, "Ca": 0.98, "Rh": -1.58, "Ga": -0.3}, "mean_basin_volumes_Å3": {"Ba": 39.8, "Ca": 30.2, "Rh": 34.2, "Ga": 23.8}}, "structure": {"cell": {"a": 4.295, "c": 24.034}, "sites": [["Ba", "3a", 0, 0, 0], ["Ca", "3a", 0, 0, 0.1707], ["Rh", "3a", 0, 0, 0.4262], ["Ga", "3a", 0, 0, 0.7618]], "relaxed_in": "r²SCAN+rVV10", "starting_structure": "a calculated one from the Alexandria database"}, "ground_state": {"method": "r²SCAN+rVV10", "program": "our DFT code", "energy_above_hull_meV_per_atom": 81, "magnetic_order": "none"}, "run_times": {"this_property": ["Our DFT code, r²SCAN+rVV10 single point with Bader charges (4 atoms, 2,048 k-points): 24 s on 4 vCPUs (AMD EPYC)."]}}